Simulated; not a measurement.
{"formula": "ScAs3S6", "space_group": "P2_1/m", "property": "relaxed structure and formation energy", "method": {"name": "r²SCAN+rVV10", "program": "dft", "known_error": "On crystals of molecules or chains in our tests, it missed measured formation enthalpies by 0.07 eV per atom and volumes by 3% on average. Its competing phases and elements may have used any of our builds. Put on one zero, their energies agreed within 0.13 meV per atom in nine of ten, but about one magnetic run in fifty ended in another state."}, "notes": ["The hull is built from a list of measured and predicted phases of these elements, in the same method. Most of those were relaxed by a learned potential and then loosely by DFT, which in a few left the potential's cell as it was.", "In our tests the cohesive energies of 22 transition metals missed by 0.4 eV per atom on average, and a compound carries its elements' errors in proportion.", "A label such as As1 counts that element's sites, in the structure's order.", "Our list of phases has no other structure of this formula, so none was compared."], "caution": "Some of these results are doubtful; see the notes after them.", "structure": {"cell": {"a": 10.921, "b": 3.531, "c": 11.407, "beta": 101.94}, "sites": [["Sc", "2e", 0.1827, 0.25, 0.0266], ["As", "2e", 0.3308, 0.25, 0.426], ["As", "2e", 0.6021, 0.25, 0.1546], ["As", "2e", 0.9607, 0.25, 0.72], ["S", "2e", 0.1191, 0.25, 0.4318], ["S", "2e", 0.2558, 0.25, 0.7905], ["S", "2e", 0.6226, 0.25, 0.4379], ["S", "2e", 0.6296, 0.25, 0.9642], ["S", "2e", 0.7835, 0.25, 0.7922], ["S", "2e", 0.9636, 0.25, 0.1042]], "relaxed_in": "r²SCAN+rVV10", "before_relaxation": {"source": "a guess, made by putting other elements into a known structure and scaling its cell", "space_group": "P2_1/m", "cell": {"a": 10.964, "b": 3.676, "c": 11.322, "beta": 102.15}, "sites": [["Sc", "2e", 0.1849, 0.25, 0.0284], ["As", "2e", 0.3357, 0.25, 0.4174], ["As", "2e", 0.5919, 0.25, 0.1557], ["As", "2e", 0.9723, 0.25, 0.7136], ["S", "2e", 0.1194, 0.25, 0.4374], ["S", "2e", 0.2584, 0.25, 0.802], ["S", "2e", 0.6177, 0.25, 0.4386], ["S", "2e", 0.6228, 0.25, 0.9549], ["S", "2e", 0.7863, 0.25, 0.7891], ["S", "2e", 0.9622, 0.25, 0.1043]]}}, "values": {"formation_energy_eV_per_atom": -0.62, "energy_above_hull_meV_per_atom": 63, "cohesive_energy_eV_per_atom": 3.81, "band_gap_eV": 0.75, "gap_is_direct": true, "least_direct_gap_eV": 0.75, "density_g_per_cm3": 3.57, "volume_Å3_per_atom": 21.52, "magnetic_order": "none", "dimensions_of_bonding": 1, "is_polar": false, "nearest_neighbours_Å": {"As–S": 2.25, "Sc–S": 2.63}, "neighbours": {"Sc": "8 S at 2.63 to 2.96 Å", "As1 and As2": "3 S at 2.25 to 2.35 Å [AsS₃ trigonal pyramid]", "As3": "5 S (1 at 2.25, 2 at 2.50 and 2 at 2.67 Å) [AsS₅ square pyramid]", "S1": "3 As (1 at 2.33 and 2 at 2.50 Å)", "S2": "2 As at 2.35 Å (97° apart) and 1 Sc at 2.96 Å", "S3": "2 As at 2.34 Å (98° apart)", "S4 and S5": "1 As at 2.25 Å and 2 Sc at 2.68 to 2.69 Å", "S6": "3 Sc (2 at 2.63 and 1 at 2.72 Å) and 2 As at 2.67 Å"}, "shortest_distances_of_other_pairs_Å": {"Sc–Sc": 3.53}, "lowest_mixture_of_other_formulas": [{"formula": "As2S3", "space_group": "P2_1/c", "share_of_atoms": 0.75, "formation_energy_eV_per_atom": -0.172, "structure_is_from": "the Materials Project"}, {"formula": "Sc2S3", "space_group": "Fddd", "share_of_atoms": 0.25, "formation_energy_eV_per_atom": -2.215, "structure_is_from": "the Materials Project"}], "energy_above_that_mixture_meV_per_atom": 63}, "notes_on_the_results": {"notes": ["DFT reaches this structure both by itself and after a learned potential has taken the relaxation's first steps. No distortion of lower symmetry was looked for, except any that an order of spins or orbitals brings, so the crystal may be unstable against one.", "Through its 8 S, Sc shares faces with 2 Sc, edges with 2 Sc and 5 As, and corners with 2 As. Through its 3 S, As1 shares corners with 4 As (As–S–As 98 to 101°). Through its 3 S, As2 shares edges with 2 Sc, and corners with 2 As (As–S–As 97°). Through its 5 S, As3 shares edges with 3 Sc and 2 As, and corners with 2 Sc and 2 As (As–S–As 101°).", "The strongest bonds, judged by their lengths, form chains, and the shortest contact between those is As–S at 3.15 Å.", "The formation energy is relative to hcp Sc (ferromagnetic in r²SCAN+rVV10, unlike the real metal; the moments lower that metal by about 40 meV per Sc atom), grey As and orthorhombic S₈.", "No moments survive from a start with parallel spins.", "The band gap is direct, at a point near k = (0.16, 0, 0.17). Here k is in the reciprocal axes of the conventional cell.", "At its size, the gap in r²SCAN+rVV10 is typically 20 to 40% too narrow, by our tests, and can be under half the real one."]}, "run_times": {"relaxation_and_ground_state": ["The learned potential PET-MAD, first guess at the structure, which DFT may not use (20 atoms): 18 s on 4 vCPUs (Intel Xeon).", "r²SCAN+rVV10 single point, 4 runs (20 atoms): from 9 s (24 k-points, spin-polarised) to 13 s (128 k-points) on 16 vCPUs (AMD EPYC), summing to 45 s.", "r²SCAN+rVV10 relaxation, 3 runs (20 atoms): from 13 s (96 k-points, 2 steps) to 20 s (42 k-points, 9 steps) on 16 vCPUs (AMD EPYC), summing to 49 s.", "r²SCAN+rVV10 single point with band energies, 2 runs (20 atoms, 56 k-points): 7 s (bands at 12 k-points) and 20 s (bands at 111 k-points) on 16 vCPUs.", "Together these used 33 vCPU-minutes."]}}